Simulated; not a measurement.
{"material": "CuZn(110) on Al₂O₃(11−20) (corundum structure)", "family": "metal films on oxides and halides", "design": {"metal": "CuZn(110)", "substrate": "Al2O3(11-20)"}, "interface": "CuZn(110) on Al₂O₃(11−20) (corundum structure)", "metal_structure": "caesium chloride", "model": "A clean film on a clean face, at 0 K. It is strained to a common cell with at least six of its atoms to a layer, and never to a smaller one or a multiple of that, even where the two lattices match, so it usually meets the face at many different sites. The work of adhesion is the work to part them, or twice the metal's surface energy if that is less. The contact angle follows from it by the Young–Dupré equation.", "method": "r²SCAN+rVV10 with PAW at 450 eV, in the DFT code. The learned potential PET-MAD searched for the face's reconstruction and the film's placing, and DFT relaxed the lowest that it found, with the ceramic's lower half held and the film's outer layers rigid. There is no dipole correction. Each material's crystal and surface energy, and an insulator's band edges, were calculated once beforehand, and aren't among this design's timed runs.", "check_against_measurements": {"summary": "The work of adhesion was compared with published wetting, mostly read at second hand (Harding 1970, Ogino 1973, Li 1992, Gladkikh 2015, and others). Nearly all is of liquid drops, whose works were divided by 0.78, the median ratio of the liquids' measured tensions to the calculated surface energies. On 46 pairs, changes were 0.73 J/m² off, against 0.84 for predicting none, but changes of substrate alone were no better than predicting none, and Fe, Co and Ni on silica came out about 1 J/m² too low. So the least change is supported only for a change of metal. A single contact angle, fitted to all pairs, does better, at 0.60. Pairs that reacted in the laboratory were left out, though some are allowed here, such as Ti on MgO. The angle was not scored, and the height and the barrier are unchecked. Three pairs that were found later, on Y₂O₃ and BaTiO₃, were missed by 0.4 to 0.6 J/m², and leave those figures nearly as they are. Only 16 of the listed crystals were compared, so the rest are unchecked, as are films of Sb, Bi and compounds.", "properties": {"work of adhesion": {"bar": "missed, with an error in a change of 0.73 J/m² where at most 0.45 was allowed, and 73% of signs right where 80% were needed", "least_change_taken_as_resolved": "0.8 J/m²"}}, "failed": {"a work of adhesion's change between two substrates": "an error in a change of 0.68 J/m², against a bar of 0.45 and 0.60 for predicting no change"}}, "warnings": ["The film is perfectly ordered, and none of its elements is let gather at a face. Its contact angle is only formal."], "work_of_adhesion_J_per_m2": 1.0, "work_to_part_J_per_m2": 1.0, "work_to_part_before_sides_relax_J_per_m2": 1.46, "work_to_part_by_PET_MAD_J_per_m2": 0.7, "given_back_as_sides_relax_J_per_m2": {"film": 0.06, "ceramic": 0.4}, "contact_angle_degrees": 112, "metal_surface_energy_J_per_m2": 1.61, "ceramic_surface_energy_mean_of_both_faces_J_per_m2": 2.51, "first_layer_above_highest_ceramic_atom_angstrom": 2.01, "first_layer_to_nearest_ceramic_atom": {"Cu–O": {"least_angstrom": 2.18, "mean_angstrom": 2.83, "film_atoms": 3, "film_atoms_near_the_least": 1, "near_means_within_angstrom": 0.35}, "Cu–Al": {"least_angstrom": 2.64, "mean_angstrom": 3.07, "film_atoms": 3, "film_atoms_near_the_least": 1, "near_means_within_angstrom": 0.35}, "Zn–O": {"least_angstrom": 2.01, "mean_angstrom": 2.41, "film_atoms": 3, "film_atoms_near_the_least": 2, "near_means_within_angstrom": 0.35}, "Zn–Al": {"least_angstrom": 3.06, "mean_angstrom": 3.11, "film_atoms": 3, "film_atoms_near_the_least": 3, "near_means_within_angstrom": 0.35}}, "in_the_top_angstrom_of_a_cell_of_the_bare_face": "3 O and 4 Al", "area_angstrom2": 35.6, "film_principal_strains": [0.0519, -0.056], "angle_as_laid_between_film_shortest_in_plane_bond_and_face_shortest_repeat_degrees": 0.0, "k_mesh": [5, 4, 1], "electron_barrier_with_HSE06_edges_eV": 3.36, "ceramic_HSE06_gap_on_its_mesh_eV": 8.16, "barrier_range_over_the_middle_atoms_eV": 0.3, "barrier_definition": "The bulk's HSE06 conduction edge, lined up on the electrostatic potential at the slab's middle atoms, less the slab's r²SCAN+rVV10 Fermi level. The range is the span of those atoms' line-ups. That span is between single sites of a thin, relaxed slab, and isn't the mean's error. In 173 test designs the innermost atoms alone moved the mean by at most about 0.25 eV.", "bulk_HSE06_and_r2SCAN_edges_seconds_on_16_CPUs": 27, "crystals": ["CuZn is indexed in Pm-3m, with a = 2.906 Å, as DFT relaxed it. It started from the Crystallography Open Database's entry 9008814, which PET-MAD relaxed first."], "structure_relaxed_by_PET_MAD": {"cell_angstrom": [[0.521, 5.094, 0.0], [-6.986, 0.0, 0.0], [0.0, 0.0, 28.236]], "elements": ["O", "O", "O", "Al", "Al", "Al", "Al", "O", "O", "O", "O", "O", "O", "Al", "Al", "Al", "Al", "O", "O", "O", "O", "O", "O", "Al", "Al", "Al", "Al", "O", "O", "O", "O", "O", "O", "Al", "Al", "Al", "Al", "O", "O", "O", "Zn", "Zn", "Zn", "Cu", "Cu", "Cu", "Zn", "Zn", "Zn", "Cu", "Cu", "Cu", "Zn", "Zn", "Zn", "Cu", "Cu", "Cu", "Zn", "Zn", "Zn", "Cu", "Cu", "Cu"], "positions_angstrom": [[-1.228, 5.091, 5.5], [-4.003, 1.808, 5.752], [-5.955, 3.285, 5.753], [-2.392, 1.327, 6.387], [-0.582, 3.762, 6.388], [-4.218, 3.486, 6.476], [-5.741, 1.606, 6.475], [-0.517, 1.777, 7.044], [-2.457, 3.316, 7.046], [-4.719, 5.094, 7.277], [-4.98, 2.546, 7.971], [-0.229, 4.333, 8.097], [-2.744, 0.761, 8.097], [-5.553, 4.073, 8.82], [-4.406, 1.021, 8.821], [-0.939, 1.064, 8.76], [-2.034, 4.03, 8.76], [-6.23, 0.78, 9.521], [-3.728, 4.314, 9.521], [-1.486, 2.547, 9.713], [-1.756, -0.004, 10.294], [-3.991, 1.753, 10.501], [-5.96, 3.316, 10.488], [-2.312, 1.481, 11.214], [-0.667, 3.586, 11.174], [-4.156, 3.579, 11.148], [-5.781, 1.486, 11.2], [-0.496, 1.778, 11.885], [-2.491, 3.305, 11.889], [-4.724, 5.064, 12.049], [-5.0, 2.529, 12.767], [-0.269, 4.322, 12.895], [-2.704, 0.786, 13.011], [-5.479, 4.155, 13.47], [-4.446, 1.129, 13.879], [-0.896, 1.172, 13.54], [-2.089, 3.983, 13.514], [-6.307, 0.69, 14.278], [-3.715, 4.371, 14.263], [-1.448, 2.599, 14.445], [-6.106, 3.279, 16.549], [-3.688, 4.376, 16.323], [-8.098, 7.256, 16.402], [-5.886, 5.813, 16.472], [-4.104, 1.805, 16.433], [-8.198, 4.715, 16.71], [-7.204, 5.824, 18.639], [-4.768, 7.068, 18.676], [-9.895, 3.145, 18.446], [-5.032, 4.542, 18.588], [-9.672, 5.685, 18.448], [-7.472, 3.269, 18.652], [-6.286, 3.815, 20.681], [-3.783, 5.513, 20.681], [-8.267, 7.211, 20.681], [-6.025, 6.362, 20.681], [-4.044, 2.966, 20.681], [-8.527, 4.664, 20.681], [-7.276, 5.513, 22.736], [-4.774, 7.211, 22.736], [-9.778, 3.815, 22.736], [-5.034, 4.664, 22.736], [-9.518, 6.362, 22.736], [-7.537, 2.966, 22.736]]}, "structure_relaxed_by_DFT": {"cell_angstrom": [[0.521, 5.094, 0.0], [-6.986, 0.0, 0.0], [0.0, 0.0, 28.236]], "elements": ["O", "O", "O", "Al", "Al", "Al", "Al", "O", "O", "O", "O", "O", "O", "Al", "Al", "Al", "Al", "O", "O", "O", "O", "O", "O", "Al", "Al", "Al", "Al", "O", "O", "O", "O", "O", "O", "Al", "Al", "Al", "Al", "O", "O", "O", "Zn", "Zn", "Zn", "Cu", "Cu", "Cu", "Zn", "Zn", "Zn", "Cu", "Cu", "Cu", "Zn", "Zn", "Zn", "Cu", "Cu", "Cu", "Zn", "Zn", "Zn", "Cu", "Cu", "Cu"], "positions_angstrom": [[-1.228, 5.091, 5.5], [-4.003, 1.808, 5.752], [-5.955, 3.285, 5.753], [-2.392, 1.327, 6.387], [-0.582, 3.762, 6.388], [-4.218, 3.486, 6.476], [-5.741, 1.606, 6.475], [-0.517, 1.777, 7.044], [-2.457, 3.316, 7.046], [-4.719, 5.094, 7.277], [-4.98, 2.546, 7.971], [-0.229, 4.333, 8.097], [-2.744, 0.761, 8.097], [-5.553, 4.073, 8.82], [-4.406, 1.021, 8.821], [-0.939, 1.064, 8.76], [-2.034, 4.03, 8.76], [-6.23, 0.78, 9.521], [-3.728, 4.314, 9.521], [-1.486, 2.547, 9.713], [-1.75, 0.0, 10.277], [-3.986, 1.758, 10.482], [-5.964, 3.319, 10.47], [-2.307, 1.486, 11.212], [-0.663, 3.596, 11.185], [-4.159, 3.582, 11.162], [-5.777, 1.495, 11.201], [-0.489, 1.788, 11.876], [-2.483, 3.315, 11.876], [-4.729, 5.074, 12.034], [-4.979, 2.555, 12.718], [-0.261, 4.335, 12.889], [-2.702, 0.792, 12.961], [-5.466, 4.171, 13.483], [-4.431, 1.16, 13.844], [-0.891, 1.171, 13.535], [-2.084, 3.995, 13.514], [-6.281, 0.732, 14.247], [-3.709, 4.403, 14.242], [-1.471, 2.593, 14.419], [-6.148, 3.326, 16.458], [-3.737, 4.412, 16.279], [-8.138, 7.237, 16.368], [-5.931, 5.846, 16.422], [-4.147, 1.848, 16.372], [-8.254, 4.706, 16.67], [-7.214, 5.762, 18.559], [-4.783, 7.095, 18.582], [-9.885, 3.262, 18.373], [-5.026, 4.565, 18.507], [-9.668, 5.8, 18.392], [-7.476, 3.204, 18.544], [-6.296, 3.787, 20.567], [-3.794, 5.485, 20.567], [-8.277, 7.183, 20.567], [-6.035, 6.334, 20.567], [-4.054, 2.938, 20.567], [-8.537, 4.636, 20.567], [-7.286, 5.485, 22.622], [-4.784, 7.183, 22.622], [-9.789, 3.787, 22.622], [-5.044, 4.636, 22.622], [-9.528, 6.334, 22.622], [-7.547, 2.938, 22.622]]}, "run_times": ["search of a film's placings with PET-MAD (64 atoms): 72 s on 16 vCPUs (Intel Xeon).", "r²SCAN+rVV10 relaxation of a slab, 5 runs (24 to 64 atoms): 38 to 151 s each on 16 vCPUs (AMD EPYC, Intel Xeon).", "r²SCAN+rVV10 levels of a slab (64 atoms): 46 s on 16 vCPUs (AMD EPYC)."]}